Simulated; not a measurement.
{"title": "HCl breaking the Si–O back bond of (*O)₂SiF₂, on α-cristobalite SiO₂(101) with 4.9 F per nm² (after 1 HF)", "sort": "cleavage of a back bond", "process": "chemical etching, by neutral molecules or atoms in a vacuum, with no ions, light or solvent", "equation": "(*O)₂SiF₂ + HCl(g) → (*O)SiClF₂ + *OH", "notation": "A star marks an atom that is bound to the rest of the solid, a dot a dangling bond, and (g) one molecule or atom in the gas.", "surface": "α-cristobalite SiO₂(101) with 4.9 F per nm². The surface had already been through (*O)₃SiF + HF(g) → (*O)₂SiF₂ + *OH. Each earlier step gave the lowest such product that a search found, whatever its barrier.", "molecules": ["HCl, hydrogen chloride"], "series": [{"series": "A molecule breaks one of a surface atom's bonds (the proton's relay: none; the surface: α-cristobalite SiO₂(101) with 4.9 F per nm²; the site: 1; the bond: to *O (a back bond); the atom's end groups: F₂; the atom's bonds to the solid: 2; the earlier steps: 1 × HF)", "what_changes": "the etchant", "here": "HCl"}, {"series": "A molecule breaks one of a surface atom's bonds (the etchant: HCl; the proton's relay: none; the atom's end groups: F₂; the atom's bonds to the solid: 2; the earlier steps: 1 × HF; the kind of bond: one to the solid)", "what_changes": "the surface and its site, and where an atom has unlike bonds the one that breaks", "here": "α-cristobalite SiO₂(101) with 4.9 F per nm²; site 1; (*O)₂SiF₂; bond to *O (a back bond)"}, {"series": "A molecule breaks one of a surface atom's bonds (the etchant: HCl; the proton's relay: none; the surface: α-cristobalite SiO₂(101) with 4.9 F per nm²; the site: 1; the atom's end groups at first: F; the kind of bond: one to the solid; the earlier steps' gas: HF)", "what_changes": "the number of earlier steps on that atom", "here": "1, (*O)₂SiF₂, bond to *O (a back bond)"}], "method": {"slab": "The slab was cut from the bulk crystal, with two sheets of tetrahedra. Its lowest layers are held at the bulk's places, and their cut bonds are capped with H. Its top was annealed with the learned potential PET-MAD-S 1.6, and r²SCAN+rVV10 then chose among several forms. For this record DFT relaxed all but the 40 held atoms of the slab's 106 (Si₃₂H₉O₅₆F₉), in a periodic cell of 12.86 by 12.86 Å at 99° (1.63 nm²) that is 22.5 Å high. The cell's sides and the held atoms' places were set beforehand, with our DFT code, another plane-wave PAW code.", "dft": "Plane-wave PAW DFT in VASP 6.6.1, with a cutoff of 500 eV, the Γ point alone, Gaussian smearing of 0.01 eV and a dipole correction. Each gas is one molecule in a box, at the same cutoff. The PAW datasets are VASP's Cl_h, F_GW_new, H_GW, O_GW_new and Si, whose projectors are applied in real space on slabs. Structures were converged on r²SCAN+rVV10's own forces, to 0.03 eV/Å unless a doubt says otherwise, by our optimiser, in which a learned potential only chooses the next point. Each energy is then a single point from a fresh start, with its total moment held at a whole number. Where a closed shell on a slab had orbitals that polarise easily, or a narrow gap, a start with opposed moments was tried too, and a triplet if that won, if the gap was narrow or, in r²SCAN+rVV10, if one atom had filled and empty levels close together. A molecule with a small gap was tried at other total moments. Other methods began from r²SCAN+rVV10's moments, and on a slab kept an open shell's total. The lowest state is given, and that search can miss a lower one. The values in HSE06-D3(BJ), rev-vdW-DF2 and RPBE are such single points on r²SCAN+rVV10's structures, and not those methods' own minima or saddles. RPBE has no dispersion term, so can put a state that dispersion binds, as it does a large adsorbed molecule, far too high. Short launches in RPBE start each run, seed its spins, and print the charges of r²SCAN+rVV10's orbitals, which they then hold still. Their energies and forces, of which VASP can warn, aren't used. HSE06's exact exchange is on VASP's coarser grid (PRECFOCK = Fast), which by an estimate puts about 1% of such cases off by 0.02 to 0.05 eV, or over 10% of a small value.", "search": "Paths were searched with the potential PET-MAD (PET-MAD-S 1.6, learned from r²SCAN without spin), with D3(BJ) added. From 2 choices of reacting atoms it relaxed 112 poses with the bonds half made, tried to climb from 16 of them to saddles, and drove the bonds from 10 other starts, and found 10 paths, repeats included. 4 of the lowest paths were then tried in DFT. The record gives one that runs downhill from the gas if there is one, and otherwise the lowest, preferring those without side reactions. Each saddle has a negative curvature in DFT, and was followed down on both sides. A lower path, or another reaction altogether, may exist. Any barrier between the gas and the path's start wasn't searched for in DFT. Beside those counts, a second search from 40 new starts, with another learned potential, offered DFT two further paths. The path that is given came from it. The lowest product was also sought by a second search, from new starts.", "clusters": "A value “on a cluster” is the slab's in HSE06-D3(BJ), plus the named method's less HSE06-D3(BJ)'s on H5ClF2O2Si2, which is cut from each structure around the reacting atoms, with H on its 4 cut bonds. A gas is its own cluster. Those runs are PySCF's, all-electron and scalar-relativistic (X2C), with density fitting and no counterpoise correction. The functionals are in x2c-TZVPPall with added diffuse functions, and the VV10 and rVV10 terms are evaluated on densities that were converged without them. CCSD(T) is on restricted Hartree–Fock orbitals in x2c-TZVPPall, with a frozen core, and without the empty natural orbitals that MP2 and HSE06 hardly fill. MP2 adds those orbitals and the step to x2c-QZVPPall with diffuse functions, without extrapolating. Whatever the cluster leaves out, such as most of a molecule's binding by dispersion, stays the hybrid's. As a test of the cut, the change from r²SCAN+rVV10 to HSE06-D3(BJ) in the barrier differs by 0.01 eV between cluster and slab, or 1% of that value. In six steps of deposition, ωB97M-V's values on a cluster lay a mean 0.07 eV (6%) from its values on the whole slab in our DFT code, mostly binding more, and 0.19 eV (25%) for one adsorption.", "zero_point_terms": "They are harmonic, from the vibrations of 8 atoms at and around the reacting bonds, with all the others held. DFT's are from central differences of 0.03 Å, which soften the turning of an X–H, so that a free H₂'s or HF's reads up to about 200i cm⁻¹. "}, "known_errors": ["Where 17 saddles from the same search were set against experiments, mostly for small molecules on silicon and metals, r²SCAN+rVV10's energy from the gas was off by 0.38 eV on average (70% of their mean size), and too low in 16. Against seven measured activation energies of eliminations from silanes, halodisilanes and germanes in the gas, r²SCAN+rVV10 with zero-point terms was off by 0.18 eV on average (8%), and missed our mark on the changes between like reactions (0.28 eV off, or about 100% of their mean size). On those molecules ωB97M-V (7%) and CCSD(T) (5%) met our marks. The highest step of one atom's removal didn't predict the measured activation energies of eight whole etches of Si and SiO₂, and missed our mark. Three of those, all by halogens or their atoms, had a stage for which no path to a stable product was found, and the other five were off by 0.8 eV on average (about 80%). These checks, and any counts of repeated searches, are from calculations in our DFT code, another code. The quickest 26 of 28 steps that were searched afresh in both codes had the same sort of outcome, though in one a search found only a part of the path. Their r²SCAN+rVV10 barriers and other energies differed by a mean 0.018 eV (under 2%), and by at most 0.05 eV but for two reaction energies (0.13 and 0.28 eV), whose searches probably found different products. The other 2 weren't compared.", "In a random 44 steps with a whole barrier, a harder search from another seed moved that by a mean 0.04 eV (3%), and lowered no highest saddle by over 0.05 eV, but in two it found only a barrier 0.3 or 0.5 eV (5 or 48%) higher. Of eight with a partial or stray path, it lowered one by 1.05 eV (75% of those barriers' mean). Of 11 with no barrier, it gave a saddle in one. ", "Energies are electronic ones, extrapolated to no smearing, with no zero-point, thermal or entropy terms and no spin–orbit coupling. They hold for this slab and coverage, and the slab's size wasn't varied for this case.", "A surface that earlier steps prepared may not be in its lowest form. "], "reacting_bonds": {"mechanism_searched": "The reacting Si atom gains Cl, and the O atom from which it parts gains H.", "site_and_mechanism": "directly", "bonds_to_form": ["Si81–Cl107", "O85–H108"], "bonds_to_break": ["Cl107–H108", "Si81–O85"]}, "outcome": "One saddle was found on the path.", "values": [{"quantity": "barrier", "definition": "The energy of the saddle less that of the path's start.", "eV": {"r²SCAN+rVV10": 1.4, "CCSD(T) on a cluster": 1.7, "HSE06-D3(BJ)": 1.47, "rev-vdW-DF2": 1.33, "RPBE": 1.53, "ωB97M-V on a cluster": 1.57}, "agreement": "The slab's 3 methods with dispersion span 0.14 eV, or 10% of r²SCAN+rVV10's value.", "zero_point_term_to_add_eV": {"r²SCAN+rVV10": -0.01}}, {"quantity": "saddle's energy from the gas", "definition": "The energy of the saddle less that of the reactants apart. It's negative where the saddle lies below the gas's level.", "eV": {"r²SCAN+rVV10": 1.19, "CCSD(T) on a cluster": 1.52, "HSE06-D3(BJ)": 1.27, "rev-vdW-DF2": 1.14, "RPBE": 1.64, "ωB97M-V on a cluster": 1.38}, "agreement": "The slab's 3 methods with dispersion agree on the sign, and span 0.13 eV, or 11% of r²SCAN+rVV10's value. RPBE, without dispersion, has the same sign as r²SCAN+rVV10.", "zero_point_term_to_add_eV": {"r²SCAN+rVV10": 0.01}}, {"quantity": "reverse barrier", "definition": "The energy of the saddle less that of the path's end.", "eV": {"r²SCAN+rVV10": 0.87, "CCSD(T) on a cluster": 1.03, "HSE06-D3(BJ)": 0.89, "rev-vdW-DF2": 0.8, "RPBE": 0.86, "ωB97M-V on a cluster": 0.97}, "agreement": "The slab's 3 methods with dispersion span 0.09 eV, or 10% of r²SCAN+rVV10's value.", "zero_point_term_to_add_eV": {"r²SCAN+rVV10": -0.12}}, {"quantity": "largest rise", "definition": "Each method's own largest rise from one state to a later one, between the reactants and the products, among the states that it calculated. In r²SCAN+rVV10 it's from the path's start to the saddle.", "eV": {"r²SCAN+rVV10": 1.4, "CCSD(T) on a cluster": 1.7, "HSE06-D3(BJ)": 1.47, "rev-vdW-DF2": 1.33, "RPBE": 1.64, "ωB97M-V on a cluster": 1.57}, "agreement": "The slab's 3 methods with dispersion span 0.14 eV, or 10% of r²SCAN+rVV10's value.", "zero_point_term_to_add_eV": {"r²SCAN+rVV10": -0.01}}, {"quantity": "adsorption energy", "definition": "The energy of the path's start less that of the reactants apart. It's negative where the gas binds, before it reacts. Only places near the reacting sites were searched.", "eV": {"r²SCAN+rVV10": -0.22, "CCSD(T) on a cluster": -0.18, "HSE06-D3(BJ)": -0.2, "rev-vdW-DF2": -0.19, "RPBE": 0.11, "ωB97M-V on a cluster": -0.19}, "agreement": "The slab's 3 methods with dispersion agree on the sign, and span 0.03 eV, or 14% of r²SCAN+rVV10's value. RPBE, without dispersion, has the opposite sign to r²SCAN+rVV10.", "zero_point_term_to_add_eV": {"r²SCAN+rVV10": 0.03}}, {"quantity": "reaction energy", "definition": "The energy of the path's end less that of the reactants apart. It's negative where the step releases energy. The product is the minimum in which this path ends, and may not be the lowest.", "eV": {"r²SCAN+rVV10": 0.32, "CCSD(T) on a cluster": 0.49, "HSE06-D3(BJ)": 0.38, "rev-vdW-DF2": 0.34, "RPBE": 0.78, "ωB97M-V on a cluster": 0.4}, "agreement": "The slab's 3 methods with dispersion agree on the sign, and span 0.06 eV, or 19% of r²SCAN+rVV10's value. RPBE, without dispersion, has the same sign as r²SCAN+rVV10.", "zero_point_term_to_add_eV": {"r²SCAN+rVV10": 0.13}}, {"quantity": "reaction energy to the lowest product found", "definition": "The same equation's energy, to the lowest product of a separate search over sites and conformers, which a learned potential proposed and DFT relaxed. No path to that product was calculated. This case's series take this value. Its route or site: directly. In it O78 is bonded to H108 and Si54; Si81 is bonded to F101, F105, O85 and Cl107; Cl107 is bonded to Si81; H108 is bonded to O78.", "eV": {"r²SCAN+rVV10": -0.02, "HSE06-D3(BJ)": 0.0, "rev-vdW-DF2": -0.02, "RPBE": 0.19}, "agreement": "The slab's 3 methods with dispersion span 0.02 eV."}], "rate_constants": {"about": "log₁₀ of rates in s⁻¹ over one saddle at one site, by harmonic transition-state theory. Each takes its method's energies, and r²SCAN+rVV10's quantum vibrations of the atoms that the zero-point terms cover, with those under 50 cm⁻¹ raised to that. The spread is that of the methods with dispersion. It isn't the whole error, since tunnelling, other paths, anharmonic motion and the other atoms' entropy are left out. None is given where a barrier is too low for the theory, or from a molecule that the method binds by under 3kT. They haven't been checked against measurements, and aren't rates of growth or etching.", "tables": [{"of": "From the gas over the saddle. It's for a free site and an ideal gas at 1 Torr, and holds while adsorbed molecules mostly desorb again. None is given where they would mostly fill the site.", "rates": [{"celsius": 25, "log10_per_second": {"r²SCAN+rVV10": -17.8, "CCSD(T) on a cluster": -23.3, "HSE06-D3(BJ)": -19.1, "rev-vdW-DF2": -16.9, "RPBE": -25.4, "ωB97M-V on a cluster": -21.0}, "spread_in_decades": 6.4}, {"celsius": 250, "log10_per_second": {"r²SCAN+rVV10": -9.2, "CCSD(T) on a cluster": -12.4, "HSE06-D3(BJ)": -9.9, "rev-vdW-DF2": -8.7, "RPBE": -13.5, "ωB97M-V on a cluster": -11.0}, "spread_in_decades": 3.7}, {"celsius": 600, "log10_per_second": {"r²SCAN+rVV10": -4.5, "CCSD(T) on a cluster": -6.4, "HSE06-D3(BJ)": -5.0, "rev-vdW-DF2": -4.2, "RPBE": -7.1, "ωB97M-V on a cluster": -5.6}, "spread_in_decades": 2.2}]}, {"of": "From the path's start over the saddle. The molecule can desorb instead, so this doesn't rank gases by how readily they react.", "rates": [{"celsius": 25, "log10_per_second": {"r²SCAN+rVV10": -12.3, "CCSD(T) on a cluster": -17.4, "HSE06-D3(BJ)": -13.4, "rev-vdW-DF2": -11.1, "RPBE": null, "ωB97M-V on a cluster": -15.1}, "spread_in_decades": 6.3}, {"celsius": 250, "log10_per_second": {"r²SCAN+rVV10": -2.5, "CCSD(T) on a cluster": -5.4, "HSE06-D3(BJ)": -3.2, "rev-vdW-DF2": -1.8, "RPBE": null, "ωB97M-V on a cluster": -4.1}, "spread_in_decades": 3.6}]}, {"of": "Backwards from the path's end over the saddle.", "rates": [{"celsius": 25, "log10_per_second": {"r²SCAN+rVV10": -0.4, "CCSD(T) on a cluster": -3.1, "HSE06-D3(BJ)": -0.7, "rev-vdW-DF2": 0.8, "RPBE": -0.2, "ωB97M-V on a cluster": -2.1}, "spread_in_decades": 3.9}, {"celsius": 250, "log10_per_second": {"r²SCAN+rVV10": 5.1, "CCSD(T) on a cluster": 3.5, "HSE06-D3(BJ)": 4.9, "rev-vdW-DF2": 5.7, "RPBE": 5.2, "ωB97M-V on a cluster": 4.1}, "spread_in_decades": 2.2}, {"celsius": 600, "log10_per_second": {"r²SCAN+rVV10": 8.0, "CCSD(T) on a cluster": 7.0, "HSE06-D3(BJ)": 7.9, "rev-vdW-DF2": 8.4, "RPBE": 8.0, "ωB97M-V on a cluster": 7.4}, "spread_in_decades": 1.4}]}]}, "states": {"about": "All of these are r²SCAN+rVV10's, unless a key names another method. An atom's number is its place in the cell, and a bonded neighbour is any atom within about 1.3 times the sum of the covalent radii, which at a saddle can be a mere contact. Energies count from the surface before the step, with any arriving gas far away. An imaginary wavenumber is from DFT's curvature along a direction that the optimiser's model gave, so its size is roughly a lower limit. Stiff vibrations are the harmonic ones above 1300 cm⁻¹, of the atoms around the reacting bonds alone. A slab's gap and edges are those of the whole thin slab at its k-points, surface states and underside included, so they aren't the material's own. Where a molecule has no bound empty level, its LUMO is a state of its box. The dipole is the whole cell's, and is positive where its positive end is on top. Bader's charges are from VASP's smooth valence density, in basins that critic2 found, and in tests lay up to 0.23 e from those of our DFT code (about 6% of Si's, and 10% of H's). ", "in_order": [{"state": "the surface before the step", "is": "a minimum", "lengths_Å": {"Si81–O85": 1.6}, "bonded_neighbours_Å": {"Si81": "F101 1.57, F105 1.58, O78 1.59, O85 1.60", "O85": "Si81 1.60, Si61 1.61"}, "bader_charges_e": {"Si81": 3.28, "O85": -1.62}, "gap_eV": {"r²SCAN+rVV10": 6.99, "HSE06-D3(BJ)": 8.18}, "band_edges_from_the_vacuum_eV": {"r²SCAN+rVV10": {"highest_filled": -9.26, "lowest_empty": -2.27}, "HSE06-D3(BJ)": {"highest_filled": -10.19, "lowest_empty": -2.01}}, "dipole_e_Å": -0.99, "angles_deg": {"Si81–O85–Si61": 148}}, {"state": "the arriving gas", "is": "a molecule of HCl", "lengths_Å": {"Cl107–H108": 1.28}, "stiff_vibrations_per_cm": [2979], "bonded_neighbours_Å": {"Cl107": "H108 1.28", "H108": "Cl107 1.28"}, "bader_charges_e": {"Cl107": -0.3, "H108": 0.3}, "homo_lumo_gap_eV": {"r²SCAN+rVV10": 7.79, "HSE06-D3(BJ)": 8.3}}, {"state": "the path's start", "is": "a minimum", "energy_eV": -0.22, "lengths_Å": {"Si81–Cl107": 4.01, "O85–H108": 2.98, "Cl107–H108": 1.28, "Si81–O85": 1.6}, "stiff_vibrations_per_cm": [2936], "bonded_neighbours_Å": {"Si81": "F101 1.57, F105 1.57, O85 1.60, O78 1.60", "O85": "Si81 1.60, Si61 1.60", "Cl107": "H108 1.28", "H108": "Cl107 1.28"}, "bader_charges_e": {"Si81": 3.28, "O85": -1.62, "Cl107": -0.31, "H108": 0.33, "sum over the atoms from the gas": 0.02}, "gap_eV": {"r²SCAN+rVV10": 6.25, "HSE06-D3(BJ)": 7.23}, "dipole_e_Å": -1.12}, {"state": "the saddle", "is": "a saddle", "energy_eV": 1.19, "lengths_Å": {"Si81–Cl107": 2.42, "O85–H108": 1.15, "Cl107–H108": 1.6, "Si81–O85": 1.77}, "angles_deg": {"H108–Cl107–Si81": 59, "O85–Si81–Cl107": 73, "Cl107–H108–O85": 136, "Si81–O85–H108": 91}, "imaginary_wavenumber_per_cm": 429, "stiff_vibrations_per_cm": [1684], "bonded_neighbours_Å": {"Si81": "F101 1.58, F105 1.60, O78 1.65, O85 1.77, Cl107 2.42", "O85": "H108 1.15, Si61 1.65, Si81 1.77", "Cl107": "H108 1.60, Si81 2.42", "H108": "O85 1.15, Cl107 1.60"}, "bader_charges_e": {"Si81": 3.23, "O85": -1.54, "Cl107": -0.62, "H108": 0.58, "sum over the atoms from the gas": -0.04}, "gap_eV": {"r²SCAN+rVV10": 5.91, "HSE06-D3(BJ)": 6.9}, "dipole_e_Å": -1.3}, {"state": "the path's end", "is": "a minimum", "energy_eV": 0.32, "lengths_Å": {"Si81–Cl107": 2.03, "O85–H108": 0.97, "Cl107–H108": 2.97, "Si81–O85": 2.94}, "stiff_vibrations_per_cm": [3738], "bonded_neighbours_Å": {"Si81": "F101 1.57, F105 1.57, O78 1.61, Cl107 2.03", "O85": "H108 0.97, Si61 1.61", "Cl107": "Si81 2.03", "H108": "O85 0.97"}, "bader_charges_e": {"Si81": 3.2, "O85": -1.48, "Cl107": -0.73, "H108": 0.68, "sum over the atoms from the gas": -0.04}, "gap_eV": {"r²SCAN+rVV10": 6.86, "HSE06-D3(BJ)": 8.07}, "dipole_e_Å": -0.9}]}, "structures": {"about": "Positions in Å of the reacting groups and the atoms that hold them, with the vacuum along +z. The minima and saddles are r²SCAN+rVV10's. The slab is periodic in its plane, so two bonded atoms may be printed a cell apart.", "the path's start": "Si61 7.44 13.99 11.81; O78 3.78 13.28 12.42; Si81 4.97 13.21 13.49; O85 6.43 13.28 12.83; F101 4.80 14.42 14.47; F105 4.87 11.90 14.34; Cl107 8.27 11.78 15.25; H108 7.12 11.31 14.96", "the saddle": "Si61 7.47 13.96 11.80; O78 4.13 13.42 12.25; Si81 4.94 12.86 13.57; O85 6.55 13.10 12.87; F101 4.82 14.05 14.59; F105 3.93 11.69 13.96; Cl107 6.50 11.66 14.99; H108 7.02 12.48 13.71", "the path's end": "Si61 7.61 13.89 11.74; O78 3.83 13.17 12.45; Si81 4.23 13.28 14.00; O85 6.90 12.93 12.83; F101 5.22 14.47 14.25; F105 2.96 13.58 14.87; Cl107 4.93 11.51 14.71; H108 7.21 12.02 12.88"}, "run_times": ["search for the lowest product with the learned potential PET-MAD and D3(BJ), 2 runs (106 to 108 atoms): 309 to 505 s each on 16 vCPUs (AMD EPYC).", "relaxations with the learned potential PET-MAD and D3(BJ) (106 atoms): 180 s on 8 vCPUs (Intel Xeon).", "search for the step's paths with the learned potential PET-MAD and D3(BJ) (108 atoms): 2,204 s on 16 vCPUs (AMD EPYC).", "starts for a second search with the learned potential PET-MAD and D3(BJ) (108 atoms): 525 s on 8 vCPUs (AMD EPYC).", "searches for saddles and their ends with a learned potential, and not DFT (108 atoms): 73 s on one shared H100.", "single points on a second search's paths with the learned potential PET-MAD and D3(BJ) (108 atoms): 52 s on 4 vCPUs (AMD EPYC).", "first guesses at the step's saddles with the learned potential PET-MAD and D3(BJ) (108 atoms): 304 s on 16 vCPUs (AMD EPYC).", "relaxations with a learned potential, and not DFT (108 atoms): 66 s on one shared H100.", "checks of the proposed structures with the learned potential PET-MAD and D3(BJ) (108 atoms): 18 s on 8 vCPUs (AMD EPYC).", "single points of a molecule or a capped cluster in HSE06-D3(BJ), ωB97M-V, r²SCAN+rVV10, in a triple-zeta basis, in PySCF, 5 runs (2 to 12 atoms): 6 to 68 s each on 8 vCPUs (AMD EPYC, Intel Xeon).", "CCSD(T) of a molecule or a capped cluster in a triple-zeta basis, with MP2 in a quadruple-zeta one, in PySCF, 2 runs (2 to 10 atoms): 8 to 84 s each on 8 vCPUs (AMD EPYC).", "CCSD(T) of a molecule or a capped cluster in a triple-zeta basis, with MP2 in a quadruple-zeta one, in PySCF, 3 runs (12 atoms): 136 to 192 s each on 16 vCPUs (AMD EPYC, Intel Xeon)."]}